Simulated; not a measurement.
{"material": "amorphous Al₆₅La₂₀Hf₉Zr₆ oxide", "family": "amorphous high-κ oxides", "design": {"base": "Al", "second": "Hf", "second_percent": 9, "third": "Zr", "third_percent": 6, "fourth": "La", "fourth_percent": 20, "nitrogen": 0}, "nominal_atomic_percent": {"Al": 25.24, "Hf": 3.5, "La": 7.77, "O": 61.17, "Zr": 2.33}, "method": "One cell of this glass, which learned potentials quenched from the melt and DFT then relaxed. One cell's values scatter about the glass's. Springs kept the hot anions from pairing. So fast a quench leaves more disorder than a real glass has, and the composition may really crystallise or unmix. VASP then calculated the cells in r²SCAN+rVV10 at one k-point, without spin. A cell counts as relaxed if no force is over 0.15 eV/Å. A learned potential proposes how the ions follow a strain or a field, and directions in which it slides are pinned. That can leave one cell's modulus a fifth too high. The moduli are Voigt's averages, an upper bound. Neighbours are counted within 1.32 times the cation's usual distance to its three nearest anions, and their means are over the cations. The mean bond length averages each kind of bond's median. The formation energy is from the elements' crystals and molecules, whose runs had their own cutoff and k-meshes, with no correction. The electrons' responses are plain r²SCAN's. The spectrum is of independent electrons on a finer mesh, with the empty bands raised by HSE06's shift. Tauc's line is fitted where α is 30,000 to 200,000 per cm, and no gap is given where it ends well below the cells' lowest transitions. The index is at 633 nm, from ε∞ in a finite field, with that spectrum's dispersion.", "check_against_measurements": {"summary": "Against measurements on dense films and bulk glasses of oxides and oxynitrides, this method's mean error, and its root-mean-square error in a change, were: density 1% low and 5% (45 cases); Young's modulus 18% low and 21% (29 cases); index 1% high and 3% (34 cases); dielectric constant κ 3% low and 37% (76 cases); Tauc gap 13% low and 23% (31 cases, and 1 with no value). Over amorphous materials of all sorts, they were 1% high and 2% for 50 bond lengths, and 1% high and 13% for 53 coordination numbers. No formation energy or thermal conductivity was compared.", "properties": {"density": {"bar": "met", "least_change_taken_as_resolved": "12%"}, "Young's modulus": {"bar": "missed, with an error in a change of 21% (23% among films), against a bar of 11% and 64% for predicting no change", "least_change_taken_as_resolved": "26%"}, "refractive index": {"bar": "missed, with an error in a change of 4.1% among films, against a bar of 3.5% and 19% for predicting no change", "least_change_taken_as_resolved": "7%"}, "dielectric constant κ": {"bar": "missed, with an error in a change of 37% (45% among films), against a bar of 15% and 90% for predicting no change", "least_change_taken_as_resolved": "57%"}, "Tauc gap": {"bar": "missed, with an error in a change of 23%, against a bar of 9% and 39% for predicting no change", "least_change_taken_as_resolved": "26%"}, "mean bond length": {"bar": "missed, with an error in a change of 2.7% among films, against a bar of 2% and 22% for predicting no change", "least_change_taken_as_resolved": "4%"}, "mean coordination number": {"bar": "missed, with an error in a change of 13% (15% among films), against a bar of 10% and 69% for predicting no change", "least_change_taken_as_resolved": "17%"}}}, "atoms_in_the_cell": {"Al": 26, "Hf": 3, "La": 8, "O": 63, "Zr": 3}, "density_g_per_cm3": 4.73, "youngs_modulus_gpa": 111.866, "mean_coordination": 5.175, "mean_bond_length_angstrom": 2.032, "formation_energy_ev_per_atom": -3.409, "static_dielectric_constant": 15.332, "refractive_index": 1.848, "tauc_gap_ev": 5.797, "bulk_modulus_gpa": 94.25, "shear_modulus_gpa": 42.953, "electronic_dielectric_constant": 3.342, "hse06_gap_between_levels_at_gamma_ev": 5.415, "failures": [], "structure_from_the_learned_potential": {"cubic_cell_side_angstrom": 10.843, "positions_angstrom": {"Al": [[7.642, 2.462, 6.999], [7.828, 7.434, 9.256], [0.256, 3.924, 6.655], [9.622, 8.051, 2.961], [0.497, 4.103, 3.416], [8.414, 1.466, 0.416], [3.692, 9.44, 3.366], [8.107, 10.085, 7.628], [0.522, 6.256, 1.306], [2.749, 9.497, 9.421], [5.556, 6.215, 10.737], [10.646, 8.446, 8.941], [6.984, 10.008, 2.602], [10.732, 2.148, 1.134], [9.084, 9.664, 0.286], [10.762, 9.508, 5.976], [7.856, 8.599, 4.945], [0.515, 5.207, 9.047], [10.007, 6.873, 6.687], [3.285, 7.642, 0.951], [8.483, 4.954, 8.519], [2.079, 0.789, 2.491], [2.926, 9.711, 6.329], [0.934, 8.988, 2.0], [2.602, 1.552, 10.772], [2.748, 3.194, 8.561]], "Hf": [[5.77, 3.056, 9.668], [4.788, 4.435, 5.814], [4.667, 1.495, 7.037]], "La": [[5.637, 10.348, 10.352], [3.111, 4.228, 1.49], [5.38, 7.813, 6.983], [8.325, 4.794, 1.225], [9.289, 1.378, 4.306], [0.034, 1.027, 8.595], [1.983, 6.693, 4.805], [5.179, 1.586, 3.554]], "O": [[0.782, 5.26, 10.756], [0.094, 6.812, 8.397], [9.255, 0.297, 10.197], [0.48, 8.183, 3.495], [3.755, 2.999, 10.168], [8.666, 3.302, 5.86], [6.16, 7.734, 4.694], [9.283, 8.284, 10.057], [7.507, 10.132, 0.941], [5.217, 10.059, 2.629], [3.38, 1.803, 1.648], [9.845, 9.447, 7.617], [1.35, 5.556, 2.751], [3.819, 2.623, 5.271], [10.111, 9.338, 1.652], [3.85, 8.723, 10.576], [6.021, 4.527, 0.137], [4.494, 4.872, 3.659], [8.427, 6.594, 7.642], [2.666, 1.753, 7.436], [3.877, 6.104, 6.202], [7.205, 9.215, 8.909], [6.285, 6.965, 1.306], [2.381, 9.879, 2.186], [3.24, 8.882, 7.844], [3.822, 7.68, 2.647], [6.199, 2.284, 5.967], [9.426, 9.881, 4.943], [1.502, 7.687, 0.943], [3.2, 8.702, 4.934], [0.957, 3.242, 1.97], [9.745, 6.604, 1.902], [8.949, 7.177, 5.06], [4.457, 10.585, 6.276], [10.44, 5.369, 5.874], [9.323, 1.374, 1.962], [7.196, 9.326, 6.362], [10.062, 4.223, 8.252], [9.601, 4.04, 3.462], [1.336, 3.77, 4.948], [6.061, 6.926, 9.222], [1.657, 4.442, 7.857], [7.339, 3.597, 8.377], [9.477, 2.896, 0.059], [7.256, 5.271, 3.251], [1.348, 10.546, 6.206], [6.709, 1.857, 0.207], [6.582, 5.176, 5.885], [1.008, 9.569, 9.44], [3.833, 6.094, 0.33], [0.18, 2.146, 6.494], [0.801, 1.226, 3.708], [5.754, 1.217, 8.67], [0.523, 7.907, 6.159], [3.202, 0.455, 3.982], [8.332, 5.821, 10.025], [7.221, 0.586, 3.593], [3.332, 0.264, 9.848], [7.954, 8.655, 3.155], [1.138, 0.899, 0.88], [4.485, 3.614, 7.82], [1.459, 2.463, 9.689], [8.44, 0.958, 7.424]], "Zr": [[5.658, 6.572, 3.179], [1.913, 1.727, 5.37], [8.413, 5.071, 4.894]]}}, "structure_relaxed_by_dft": {"cubic_cell_side_angstrom": 10.842, "positions_angstrom": {"Al": [[7.639, 2.491, 6.991], [7.822, 7.435, 9.257], [0.236, 3.92, 6.643], [9.626, 8.014, 2.984], [0.502, 4.08, 3.407], [8.394, 1.427, 0.433], [3.683, 9.42, 3.364], [8.101, 10.093, 7.645], [0.522, 6.239, 1.311], [2.768, 9.515, 9.416], [5.551, 6.221, 10.729], [10.65, 8.439, 8.952], [6.979, 10.007, 2.607], [10.726, 2.141, 1.131], [9.076, 9.645, 0.288], [10.772, 9.517, 6.005], [7.866, 8.619, 4.945], [0.497, 5.193, 9.05], [10.004, 6.876, 6.687], [3.277, 7.632, 0.948], [8.462, 4.967, 8.501], [2.066, 0.775, 2.492], [2.972, 9.749, 6.306], [0.926, 8.972, 1.987], [2.595, 1.56, 10.786], [2.741, 3.203, 8.569]], "Hf": [[5.763, 3.06, 9.681], [4.822, 4.419, 5.788], [4.663, 1.522, 7.059]], "La": [[5.628, 10.338, 10.372], [3.141, 4.231, 1.522], [5.402, 7.787, 6.976], [8.344, 4.755, 1.202], [9.294, 1.366, 4.324], [0.012, 1.049, 8.606], [1.989, 6.689, 4.813], [5.152, 1.54, 3.599]], "O": [[0.752, 5.239, 10.76], [0.086, 6.803, 8.396], [9.245, 0.273, 10.187], [0.494, 8.157, 3.484], [3.744, 3.013, 10.178], [8.672, 3.301, 5.841], [6.174, 7.755, 4.663], [9.279, 8.267, 10.058], [7.519, 10.18, 0.953], [5.212, 10.031, 2.625], [3.368, 1.804, 1.664], [9.839, 9.454, 7.639], [1.357, 5.541, 2.759], [3.791, 2.635, 5.282], [10.102, 9.303, 1.645], [3.848, 8.716, 10.576], [6.011, 4.531, 0.16], [4.526, 4.84, 3.64], [8.424, 6.617, 7.635], [2.669, 1.749, 7.456], [3.904, 6.088, 6.179], [7.203, 9.214, 8.93], [6.259, 7.03, 1.281], [2.377, 9.862, 2.178], [3.351, 8.974, 7.841], [3.8, 7.656, 2.654], [6.171, 2.369, 5.985], [9.434, 9.887, 4.972], [1.498, 7.667, 0.935], [3.229, 8.691, 4.946], [0.962, 3.236, 1.953], [9.741, 6.568, 1.917], [8.963, 7.188, 5.02], [4.47, 10.672, 6.163], [10.421, 5.374, 5.869], [9.321, 1.376, 1.971], [7.203, 9.317, 6.378], [10.038, 4.228, 8.233], [9.604, 4.015, 3.446], [1.315, 3.766, 4.955], [6.057, 6.913, 9.203], [1.637, 4.433, 7.853], [7.318, 3.611, 8.373], [9.474, 2.855, 0.035], [7.263, 5.27, 3.213], [1.369, 10.545, 6.205], [6.697, 1.876, 0.239], [6.613, 5.189, 5.859], [1.029, 9.56, 9.416], [3.828, 6.083, 0.327], [0.17, 2.136, 6.496], [0.798, 1.243, 3.709], [5.754, 1.213, 8.691], [0.52, 7.91, 6.169], [3.172, 0.428, 3.973], [8.31, 5.816, 10.016], [7.203, 0.583, 3.614], [3.345, 0.274, 9.878], [7.976, 8.682, 3.152], [1.129, 0.887, 0.882], [4.476, 3.615, 7.835], [1.45, 2.461, 9.695], [8.411, 0.97, 7.412]], "Zr": [[5.673, 6.583, 3.158], [1.907, 1.727, 5.381], [8.434, 5.079, 4.86]]}}, "run_times": ["melt and quench on the learned potential PET-MAD-S 1.6 (with VASP's single points, to correct its pressure), 6 runs (103 atoms): 5,715 to 5,945 s each on 4 vCPUs (AMD EPYC).", "r²SCAN+rVV10 relaxation in VASP, 6 runs (103 atoms): 387 to 1,584 s each on 16 vCPUs (AMD EPYC, Intel Xeon).", "r²SCAN response to a field in VASP, 4 runs (103 atoms): 1,110 to 2,257 s each on 16 vCPUs (AMD EPYC, Intel Xeon).", "r²SCAN response to a field in VASP (again, by damped steps, as the Born charges had missed their sum rule) (103 atoms): 2,574 s on 16 vCPUs (AMD EPYC).", "r²SCAN+rVV10 force constants in VASP, 4 runs (103 atoms): 737 to 1,438 s each on 16 vCPUs (AMD EPYC).", "r²SCAN+rVV10 elastic constants in VASP, 6 runs (103 atoms): 1,220 to 1,785 s each on 16 vCPUs (AMD EPYC, Intel Xeon).", "HSE06 levels in VASP, 4 runs (103 atoms): 136 to 233 s each on 16 vCPUs (AMD EPYC, Intel Xeon).", "r²SCAN optical spectrum in VASP, 4 runs (103 atoms): 617 to 1,193 s each on 16 vCPUs (AMD EPYC, Intel Xeon)."]}